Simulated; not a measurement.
{"formula": "CsMnI3", "space_group": "P6_3/mmc", "property": "surface energy and band edges", "of": {"face": "(1 1 -2 0)", "termination": "half a plane of I, with CsMnI at 2.03 Å beneath it as cut"}, "method": {"name": "r²SCAN+U+rVV10 (U = 1.7 eV on Mn) on a slab, with HSE06 for the band edges that are marked so", "program": "dft", "known_error": "Magnets with a gap are untested, and on ten faces of other crystals ionisation energies were on average 0.8 eV too low in r²SCAN and 0.4 eV off in HSE06, and up to 1.7 and 1.1 too low. No slab in those tests had a U."}, "notes": ["The slab was started in the crystal's magnetic order, and no other was tried at the face.", "The band edges are the crystal's own, and leave out the face's states in the gap.", "The moments are sizes, for each element's outermost atoms, however deep those lie. Each is within a sphere whose radius is about 0.4 of its atom's shortest bond, so a change in that bond at the face changes the value by that alone.", "The cut leaves half of one plane on each side, and a face that ends in a whole plane can have very different values.", "The cut breaks 16.5 Cs–I (4.08 to 4.18 Å) bonds per nm², for the two new faces together.", "With a U, the d or f electrons at a face may have several states, and no other was sought.", "The slab is bare and stoichiometric. A learned potential (PET-OMat) chose its cut and starting positions, from which r²SCAN+U+rVV10 relaxed it, with its middle held. A reconstruction may have been missed.", "The remaining notes are on the crystal's structure and ground state.", "In our tests on five chlorides and bromides, the gap in r²SCAN with a U was up to 1.5 eV too narrow.", "With spin–orbit coupling a gap in r²SCAN+U+rVV10 is usually too narrow, so it needn't be nearer the real one than the gap without.", "r²SCAN+U+rVV10 can choose the wrong magnetic order, or give one to a crystal that really has none."], "caution": "The crystal's structure or ground state is in some doubt; see the notes after the results.", "values": {"surface_energy_J_per_m2": 0.2, "ionisation_energy_eV": 6.03, "electron_affinity_eV": 2.73, "ionisation_energy_hse06_eV": 6.36, "electron_affinity_hse06_eV": 2.49, "gap_at_face_eV": 3.11, "filled_surface_states_above_valence_top_eV": 0.19, "tensile_surface_stress_averaged_over_directions_N_per_m": -0.1, "outer_atoms_move_out_from_slab_middle_A": {"I": -0.04}, "moment_within_spheres_of_topmost_atoms_μB": {"Mn": 4.58}, "their_moment_within_spheres_in_the_crystal_μB": {"Mn": 4.6}}, "structure": {"cell": {"a": 8.157, "c": 6.883}, "sites": [["Cs", "2c", "1/3", "2/3", 0.25], ["Mn", "2a", 0, 0, 0], ["I", "6h", 0.8341, 0.6682, 0.25]], "relaxed_in": "r²SCAN+U+rVV10 (U = 1.7 eV on Mn)", "starting_structure": "a measured one from the Crystallography Open Database", "slab": {"atoms": 60, "thickness_A": 24.5, "surface_cell": {"a": 6.88, "b": 14.13, "gamma": 90.0}}}, "ground_state": {"method": "r²SCAN+U+rVV10", "program": "dft", "energy_above_hull_meV_per_atom": 0, "magnetic_order": "antiferromagnetic"}, "notes_on_the_results": {"notes": ["The values leave out spin–orbit coupling, which takes the crystal's gap from 3.30 to 3.12 eV, and can move both band edges.", "Another cut of this face gives 0.29 J/m².", "The remaining notes are on the crystal's structure and ground state.", "The ground state's band edges weren't searched for again with spin–orbit coupling, so its gap with that may be too wide."]}, "run_times": {"this_property": ["The learned potential PET-OMat, first guess at the structure, which DFT may not use (20 atoms): 12 s on 4 vCPUs (AMD EPYC).", "The learned potential PET-OMat, screening and relaxations of candidate slabs, 4 runs: from 1.8 min (at most 96 atoms, 1 face) to 7.2 min (at most 96 atoms, 9 faces) on 16 vCPUs (AMD EPYC), summing to 15 min.", "r²SCAN+U+rVV10 relaxation in a fixed cell, 7 runs (spin-polarised, cell with vacuum): from 32 s (20 atoms, 6 k-points, 4 steps) to 7.4 min (60 atoms, 6 k-points, 11 steps) on 16 vCPUs (AMD EPYC), summing to 20 min.", "r²SCAN+U+rVV10 relaxation in a fixed cell (100 atoms, 4 k-points, spin-polarised, cell with vacuum, 5 steps): 4.3 min on 32 vCPUs (AMD EPYC).", "r²SCAN+U+rVV10 single point, 17 runs (spin-polarised): from 11 s (20 atoms, 18 k-points) to 6.3 min (100 atoms, 4 k-points, cell with vacuum) on 16 vCPUs (AMD EPYC), summing to 29 min.", "r²SCAN+U+rVV10 single point (20 atoms, 4 k-points, spin-polarised, cell with vacuum): 67 s on 4 vCPUs (AMD EPYC).", "r²SCAN+U+rVV10 single point (100 atoms, 24 k-points, spin-polarised, cell with vacuum): 41 min on 32 vCPUs (Intel Xeon).", "r²SCAN+U+rVV10 single point with band energies, 5 runs (spin-polarised): from 10 s (20 atoms, 12 k-points, bands at 1 k-point) to 19 min (100 atoms, 4 k-points, bands at 14 k-points, cell with vacuum) on 16 vCPUs (AMD EPYC), summing to 34 min.", "r²SCAN+U+rVV10 single point with band energies (20 atoms, 8 k-points, bands at 1 k-point, spin-polarised): 19 s on 4 vCPUs (AMD EPYC).", "HSE06 single point with band energies (20 atoms, 8 k-points, bands at 3 k-points, spin-polarised): 60 s on 32 vCPUs (AMD EPYC).", "HSE06 single point, 4 runs (spin-polarised, cell with vacuum): from 62 s (20 atoms, 4 k-points) to 9.4 min (60 atoms, 2 k-points) on 16 vCPUs (AMD EPYC), summing to 16 min.", "Together these used 55 vCPU-hours.", "These runs were for 5 cuts of its faces together."]}}